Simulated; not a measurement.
{"formula": "KLi4AlO4", "space_group": "P2_1/c", "property": "relaxed structure and formation energy", "method": {"name": "r²SCAN", "program": "dft", "known_error": "On oxides and halides in our tests, it missed measured formation enthalpies by 0.07 eV per atom and volumes by 1% on average. Its competing phases and elements may have used any of our builds. Put on one zero, their energies agreed within 0.13 meV per atom in nine of ten, but about one magnetic run in fifty ended in another state."}, "notes": ["A learned potential took the relaxation's first steps, and DFT finished it. No distortion of lower symmetry was looked for, except any that an order of spins or orbitals brings, so the crystal may be unstable against one.", "The hull is built from a list of measured and predicted phases of these elements, in the same method. Most of those were relaxed by a learned potential and then loosely by DFT, which in a few left the potential's cell as it was.", "A label such as K1 counts that element's sites, in the structure's order.", "The formation energy is relative to bcc K, bcc Li, fcc Al and O₂ molecules.", "Our list of phases has no other structure of this formula, so none was compared.", "The gap in r²SCAN is typically 20 to 30% too narrow, by our tests."], "structure": {"cell": {"a": 5.514, "b": 15.331, "c": 10.985, "beta": 109.67}, "sites": [["K", "4e", 0.0489, 0.073, 0.1673], ["K", "4e", 0.4062, 0.7026, 0.2733], ["Li", "4e", 0.0607, 0.5772, 0.0427], ["Li", "4e", 0.0884, 0.6231, 0.7712], ["Li", "4e", 0.1073, 0.7389, 0.4777], ["Li", "4e", 0.2144, 0.1613, 0.6261], ["Li", "4e", 0.3113, 0.5205, 0.9232], ["Li", "4e", 0.328, 0.6205, 0.6276], ["Li", "4e", 0.3587, 0.0661, 0.9772], ["Li", "4e", 0.4718, 0.1535, 0.4924], ["Al", "4e", 0.1899, 0.2268, 0.8799], ["Al", "4e", 0.3841, 0.0165, 0.7033], ["O", "4e", 0.038, 0.1341, 0.9211], ["O", "4e", 0.0485, 0.0366, 0.6394], ["O", "4e", 0.0661, 0.2371, 0.7091], ["O", "4e", 0.0982, 0.1814, 0.4497], ["O", "4e", 0.4414, 0.5639, 0.1017], ["O", "4e", 0.4498, 0.6099, 0.8251], ["O", "4e", 0.4706, 0.7157, 0.5515], ["O", "4e", 0.4981, 0.0031, 0.1314]], "relaxed_in": "r²SCAN", "before_relaxation": {"source": "a calculated one from the Materials Project", "space_group": "P2_1/c", "cell": {"a": 5.601, "b": 15.599, "c": 11.148, "beta": 109.62}, "sites": [["K", "4e", 0.049, 0.0719, 0.1663], ["K", "4e", 0.406, 0.7029, 0.2717], ["Li", "4e", 0.0606, 0.5775, 0.0425], ["Li", "4e", 0.088, 0.6228, 0.7703], ["Li", "4e", 0.1086, 0.7386, 0.4764], ["Li", "4e", 0.2152, 0.1615, 0.6278], ["Li", "4e", 0.3108, 0.5199, 0.9231], ["Li", "4e", 0.3305, 0.6204, 0.628], ["Li", "4e", 0.3601, 0.0671, 0.9777], ["Li", "4e", 0.4701, 0.1533, 0.4923], ["Al", "4e", 0.1883, 0.2265, 0.8811], ["Al", "4e", 0.3835, 0.0163, 0.7031], ["O", "4e", 0.0371, 0.1344, 0.9224], ["O", "4e", 0.0496, 0.0361, 0.6399], ["O", "4e", 0.0652, 0.237, 0.7112], ["O", "4e", 0.0981, 0.1822, 0.451], ["O", "4e", 0.4407, 0.5637, 0.102], ["O", "4e", 0.4506, 0.6091, 0.825], ["O", "4e", 0.4738, 0.7151, 0.5508], ["O", "4e", 0.4997, 0.003, 0.1321]]}}, "values": {"formation_energy_eV_per_atom": -2.318, "energy_above_hull_meV_per_atom": 3, "cohesive_energy_eV_per_atom": 4.53, "band_gap_eV": 4.92, "gap_is_direct": true, "least_direct_gap_eV": 4.92, "density_g_per_cm3": 2.4, "volume_Å3_per_atom": 10.93, "magnetic_order": "none", "dimensions_of_bonding": 3, "is_polar": false, "nearest_neighbours_Å": {"Al–O": 1.74, "Li–O": 1.83, "K–O": 2.83}, "neighbours": {"K1": "8 O at 2.84 to 3.45 Å, 8 Li at 2.97 to 3.44 Å, 2 Al at 3.27 and 3.45 Å and 2 K at 3.43 and 3.48 Å [1 more O at 3.63 Å]", "K2": "8 O at 2.83 to 3.22 Å and 9 Li at 2.90 to 3.34 Å [1 more O at 3.65 Å]", "Li1, Li2 and Li5": "4 O at 1.84 to 2.05 Å [LiO₄, with angles of 88 to 137°]", "Li3": "4 O (3 at 1.92 to 2.01 and 1 at 2.25 Å) [LiO₄, with angles of 84 to 126°]", "Li4": "4 O (3 at 1.83 to 1.92 and 1 at 2.15 Å) [LiO₄, with angles of 90 to 132°]", "Li6 and Li8": "4 O at 1.88 to 2.11 Å [LiO₄, with angles of 86 to 123°]", "Li7": "4 O (3 at 1.88 to 1.96 and 1 at 2.54 Å) and 2 Li at 2.50 and 2.52 Å [LiO₄, with angles of 79 to 127°]", "Al1 and Al2": "4 O at 1.74 to 1.78 Å [AlO₄ tetrahedron, angles 104 to 117°]", "O1": "1 Al at 1.78 Å, 4 Li (3 at 1.92 to 2.00 and 1 at 2.25 Å) and 2 K at 2.84 and 3.31 Å", "O2 and O6": "1 Al at 1.77 to 1.78 Å, 5 Li at 1.88 to 2.15 Å and 1 K at 2.90 to 2.92 Å", "O3 and O8": "1 Al at 1.74 to 1.77 Å, 3 Li at 1.83 to 2.11 Å and 3 K at 2.83 to 3.22 Å", "O4": "1 Al at 1.76 Å, 4 Li at 1.84 to 2.01 Å and 2 K at 3.04 and 3.45 Å", "O5": "1 Al at 1.76 Å, 4 Li (1 at 1.88, 2 at 1.96 and 1 at 1.99 Å) and 2 K at 2.89 and 3.09 Å", "O7": "1 Al at 1.78 Å, 4 Li (3 at 1.92 to 2.11 and 1 at 2.54 Å) and 2 K at 2.87 and 2.96 Å"}, "shortest_distances_of_other_pairs_Å": {"Li–Li": 2.28, "Li–Al": 2.43}, "lowest_mixture_of_other_formulas": [{"formula": "Li5AlO4", "space_group": "Pbca", "share_of_atoms": 0.5, "formation_energy_eV_per_atom": -2.396, "structure_is_from": "the Materials Project"}, {"formula": "K2Li3AlO4", "space_group": "P2_1/c", "share_of_atoms": 0.5, "formation_energy_eV_per_atom": -2.245, "structure_is_by_analogy": true}], "energy_above_that_mixture_meV_per_atom": 3}, "notes_on_the_results": {"notes": ["Through its 4 O, each Li shares edges with 2 to 4 Li and 1 Al, and corners with 5 to 9 Li (Li–O–Li 85 to 158°) and 2 Al. Through its 4 O, Al1 shares edges with 4 Li, and corners with 7 Li. Through its 4 O, Al2 shares edges with 4 Li, and corners with 9 Li. That count leaves out K.", "The relaxed crystal is itself among the listed phases, one from the Materials Project, and the Materials Project or the COD lists a sample in its space group.", "No moments survive from a start with parallel spins.", "The band gap is direct, at Γ."]}, "run_times": {"relaxation_and_ground_state": ["The learned potential PET-MAD, first guess at the structure, which DFT may not use (80 atoms): 16 s on 4 vCPUs (Intel Xeon).", "r²SCAN single point, 2 runs (80 atoms): 23 s (12 k-points, spin-polarised) and 31 s (48 k-points) on 16 vCPUs (AMD EPYC).", "r²SCAN relaxation (80 atoms, 12 k-points, 5 steps): 17 s on 16 vCPUs (AMD EPYC).", "r²SCAN single point with band energies, 2 runs (80 atoms, 12 k-points): 13 s (bands at 5 k-points) and 28 s (bands at 28 k-points) on 16 vCPUs (AMD EPYC).", "Together these used 31 vCPU-minutes."]}}